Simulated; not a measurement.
{"formula": "Nb2VGe2", "space_group": "P4/mbm", "property": "optical response and colour of a metal", "method": {"name": "r²SCAN", "program": "dft", "known_error": "In our tests on 21 metals, its reflectance near 633 nm missed the measured one by 4 percentage points in the median, but by 19 to 28 in copper, TiN and AuAl₂, and in an earlier test by 38 in VN."}, "notes": ["The spectrum is that of independent particles, without local fields or spin–orbit coupling. The free electrons' damping isn't calculated, but taken as 0.1 eV. The transitions between bands are smeared by 0.1 eV, and their lifetimes, which would smooth peaks and dips, are left out.", "A reflectance is a flat surface's at normal incidence, and the colour is that of its mirror reflection in daylight. They and ε are means over polarisations. The film is free-standing and has that mean ε, and the sunlight is AM1.5G. The sphere is far smaller than the wavelength, and a value for a range is a mean over photon energy.", "These are the figures of the magnetic order that is given, and can change much with that order. The plasma energy and colour can be far off if the moments are false.", "The lowest plasmon is taken as the first energy at which ε₁ rises through zero with an ε₂ under 2, or under 5 if that zero is sharp. The strongest peak of energy loss can lie far higher. Over 8 eV ε₁ often grazes zero, so the plasmon can be many eV wide, and another zero could have counted. Its energy hasn't been tested against measurement.", "The remaining notes are on the crystal's structure and ground state.", "r²SCAN can give a metal moments that are too large, or that the real one lacks, and can choose the wrong order."], "values": {"unscreened_plasma_energy_of_free_electrons_eV": 2.93, "least_unscreened_plasma_energy_over_polarisations_eV": 2.84, "polarisation_of_plasmon_and_onset": "none, as they are those of the mean ε", "lowest_plasmon_eV": 19.85, "interband_onset_eV": null, "reflectance_percent": {"450 nm": 49, "550 nm": 50, "633 nm": 55, "650 nm": 55}, "permittivity_at_633_nm": {"ε1": 0.12, "ε2": 21}, "interband_ε2": {"0.5 eV": 63, "0.75 eV": 58, "1 eV": 44, "1.25 eV": 34, "1.5 eV": 27, "2 eV": 20, "3 eV": 14, "5 eV": 12}, "colour_CIELAB": {"L*": 77, "a*": 2, "b*": 2, "C*": 3}, "sunlight_absorbed_by_an_opaque_piece_percent": 43, "daylight_through_a_10_nm_film_percent": 24, "width_of_hyperbolic_range_eV": 0.0, "absorption_of_a_small_sphere_in_water_um2_per_um3": {"400 to 700 nm": 14, "700 to 1350 nm": 4.7}, "mean_interband_ε2_from_800_to_2500_nm": 45}, "structure": {"cell": {"a": 6.656, "c": 3.609}, "sites": [["Nb", "4g", 0.1686, 0.6686, 0], ["V", "2b", 0, 0, 0.5], ["Ge", "4h", 0.3649, 0.8649, 0.5]], "relaxed_in": "r²SCAN", "starting_structure": "a calculated one from the Alexandria database"}, "ground_state": {"method": "r²SCAN", "program": "dft", "energy_above_hull_meV_per_atom": 77, "magnetic_order": "ferromagnetic"}, "notes_on_the_results": {"notes": ["The free electrons' plasma energy is 2.93 eV (2.8 across c and 3.1 along c). The mean ε₁ first rises through zero at 0.40 eV, but with an ε₂ of 73 that is too damped to count as a plasmon. The lowest zero that is sharp, or has little loss, is the plasmon at 19.85 eV.", "The mean ε₂ of the transitions between bands is already over 1 at 0.3 eV, the lowest energy that is looked at, so no onset is given. A clear window, in which it stays under 1 just above the plasmon, is looked for only where the plasmon lies under 5 eV.", "At 633 nm, by axis, ε is −2.1 + 22i across c and 4.5 + 19i along c. Depending on the polarisation, it reflects 57% across c and 50% along c, a contrast of 7 points.", "The absorption of a small sphere of it in water has no strong, clear peak between 0.5 and 5 eV, but rises to 39 μm² per μm³ by 5 eV. The sphere's plasmon needs ε₁ near −3.5 and a small ε₂.", "From 0.69 eV to 1.52 eV, ε₁ is negative for one polarisation and positive for another, and that is the widest of several such stretches. But to count as hyperbolic it has to be larger in size than ε₂ in both, and no such range is 0.05 eV wide. Within that stretch it comes nearest at 1.08 eV, where ε is 3.8 + 44i across c and −3.6 + 41i along c."]}, "run_times": {"this_property": ["r²SCAN single point with independent-particle optics (10 atoms, 576 k-points, 288-point k-mesh for the optics, 149 bands, k·p interpolation between the k-points, spin-polarised): 40 s on 16 vCPUs (AMD EPYC)."]}}